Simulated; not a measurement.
{"formula": "BeSeO3·H2O", "space_group": "P2_12_12_1", "property": "point defect", "of": {"defect": "S on O's site", "site": ["O", "4a", 0.21, 0.8302, 0.8841]}, "method": {"name": "DD-RSH-CAM supercell at one k-point, with the atoms held where r²SCAN left them after a search in PBEsol, and corrected for its size", "program": "VASP 6.6.1, with our DFT code for the band gap and the permittivities, and pydefect 0.10.1 for the correction"}, "notes": ["An electron that might trap itself beside it wasn't sought. Only the nearest neighbours are listed, so longer bonds may be left out.", "The remaining notes are on the crystal's structure and ground state.", "The gap in r²SCAN is typically 20 to 30% too narrow, by our tests."], "caution": "Some of these results are doubtful; see the notes after them.", "values": {"host_band_gap_eV": 8.9, "stable_charges": [2, 1, 0, -1, -2], "transition_levels": [{"charges": "+2/+1", "above_valence_band_eV": 2.08, "below_conduction_band_eV": 6.82}, {"charges": "+1/0", "above_valence_band_eV": 2.31, "below_conduction_band_eV": 6.59}, {"charges": "0/-1", "above_valence_band_eV": 7.02, "below_conduction_band_eV": 1.87}, {"charges": "-1/-2", "above_valence_band_eV": 7.41, "below_conduction_band_eV": 1.49}]}, "structure": {"cell": {"a": 5.593, "b": 7.524, "c": 7.819}, "sites": [["Be", "4a", 0.114, 0.2383, 0.2323], ["H", "4a", 0.1325, 0.5918, 0.5588], ["H", "4a", 0.2269, 0.5381, 0.1845], ["Se", "4a", 0.2077, 0.0842, 0.5764], ["O", "4a", 0.091, 0.0874, 0.0836], ["O", "4a", 0.1614, 0.767, 0.2117], ["O", "4a", 0.21, 0.8302, 0.8841], ["O", "4a", 0.2336, 0.4152, 0.142]], "relaxed_in": "r²SCAN", "starting_structure": "a calculated one from the Materials Project"}, "ground_state": {"method": "r²SCAN", "program": "our DFT code", "energy_above_hull_meV_per_atom": 0, "magnetic_order": "none"}, "notes_on_the_results": {"notes": ["Charges from +2 to −2 were calculated, in a supercell of 128 atoms whose images lie 11.2 Å apart. There, at one mean-value k-point, away from Γ, VASP relaxed 21 defect structures with PBEsol, and then, with r²SCAN, the best at each charge that the defect held. A relaxation stops, often at its first step in the second functional, once it is predicted to gain under 4 meV more in the first or 8 meV in the second, and that gain is counted. One that runs out of steps may have up to 50 meV left. The size correction (after Kumagai and Oba) uses a static permittivity of 4.4 to 6.1 by axis. Of three sites it is on the one that is lowest at a charge of 0, by 0.24 and 0.96 eV in PBEsol. Its other charges were started only there, and on another site its levels may differ. Of the four sites that O has, only three were calculated.", "VASP then ran DD-RSH-CAM on six of the defect's structures and on the perfect cell, with the atoms held. Those are the states that were stable in r²SCAN or might become so, and the hybrid hasn't tested any other charge. The valence-band top is the perfect cell's highest level, moved by r²SCAN's step from its k-point to the true top, and the gap of 8.9 eV is DD-RSH-CAM's by our DFT code. DD-RSH-CAM's share of exact exchange falls from 100% at short range to 36% at long range, which is the inverse of the crystal's electronic permittivity, and is half way between at 0.4 Å.", "As the Fermi level rises through the gap, the defect's charge goes from +2 to +1, then 0, then −1, then −2. (+2/+1) lies 2.08 eV above the valence-band top and 6.82 eV below the conduction-band bottom. (+1/0) lies 2.31 eV above the valence-band top and 6.59 eV below the conduction-band bottom. (0/−1) lies 7.02 eV above the valence-band top and 1.87 eV below the conduction-band bottom. (−1/−2) lies 7.41 eV above the valence-band top and 1.49 eV below the conduction-band bottom.", "Counting from the valence-band top, the study from r²SCAN's energies, in HSE06's gap of 6.6 eV, has (+2/+1) unsettled at 0.62 eV; (+1/0) at 1.45 eV; (0/−1) at 5.20 eV; (−1/−2) at 5.71 eV. That puts (+1/0) 5.13 eV, (0/−1) 1.38 eV and (−1/−2) 0.87 eV below HSE06's conduction-band bottom. That study's energy at a charge of +1 isn't plain r²SCAN's, whose self-interaction tends to spread a carrier. The trapped hole's energy is taken from its orbital, as calculated in the same structure without that carrier.", "At a charge of 0, it has 1 Be at 2.11 Å and 1 Se at 2.13 Å, where O had 1 Be at 1.63 Å and 1 Se at 1.70 Å, and lies 0.3 Å off the site. At a charge of −1, with one unpaired electron and 90% of the atoms' spin on one Se and one S, it has 1 Be at 2.02 Å, 1 H at 2.50 Å and 1 Se at 2.56 Å, where O had 1 Be at 1.63 Å and 1 Se at 1.70 Å, and lies 0.6 Å off the site. At a charge of +1, with one unpaired electron and 62% of the atoms' spin on one S, it has 1 Be at 2.20 Å and 2 Se at 2.22 to 2.75 Å, where O had 1 Be at 1.63 Å and 1 Se at 1.70 Å, and lies 0.3 Å off the site. At a charge of −2, it has 1 Be at 2.04 Å, 1 H at 2.30 Å and 2 Se at 2.42 to 2.46 Å, where O had 1 Be at 1.63 Å and 1 Se at 1.70 Å, and lies 1.3 Å off the site, and one Se atom has moved 0.8 Å off its site. At a charge of +2, it has 1 O at 1.66 Å, where O had 1 Be at 1.63 Å and 1 Se at 1.70 Å (of which 1 Be is now 2.29 Å away and 1 Se is now 2.31 Å away), and lies 0.9 Å off the site, and one Be atom has moved 0.8 Å away from the defect's site.", "At a charge of −2, DD-RSH-CAM leaves a force of 2.3 eV/Å, net of any in the perfect cell, on an atom, so that state might gain up to some tenths of an eV by relaxing. With self-interaction taken out, the study in r²SCAN traps a hole 1.45 eV from the valence-band top, at a charge of +1. Methods can differ by half an eV or more on such a carrier, even on one structure.", "The charge +1 is stable by only 0.11 eV, which is within this method's error, so it may not be stable at all. In the study in r²SCAN, the last hole at a charge of +2 is bound hardly more deeply, if at all, than one that traps itself in the perfect crystal, which gains 0.72 eV with its self-interaction avoided. So it may belong or pass to the host, and that charge may not be stable. In the study in r²SCAN, the last electron at a charge of −1 and −2 is bound hardly more deeply, if at all, than one that traps itself in the perfect crystal, which gains 1.43 eV with its self-interaction avoided. So it may belong or pass to the host, and those charges may not be stable. In our tests on nine oxides of Zn, Cd or main-group metals, DD-RSH-CAM's gap was always wider than the measured one, by 0.7 eV on average. So this gap may be too wide, and levels may lie nearer one edge or both than is given."], "on_the_method": {"known_error": "This sort of defect wasn't checked systematically, but donors' levels deeper than 0.1 eV were 0.4 eV from measured ones on average, and anion vacancies' 0.2 eV."}}, "run_times": {"this_property": ["Our DFT code, r²SCAN DFPT permittivity and Born charges with their ground state (32 atoms, 36 k-points, further k-points of its own for the field's response): 14 s on 16 vCPUs (AMD EPYC).", "Our DFT code, RPA@r²SCAN dielectric matrix at one q-point with its ground state (32 atoms, 2 k-points, 1,372 empty bands, 150 eV screening cutoff): 76 s on 16 vCPUs (Intel Xeon).", "Our DFT code, DD-RSH-CAM single point (32 atoms, 16 k-points): 51 s on 16 vCPUs (AMD EPYC).", "Our DFT code, DD-RSH-CAM's screened stand-in single point with band energies (32 atoms, 16 k-points, bands at 1 k-point): 99 s on 16 vCPUs (Intel Xeon).", "Our DFT code, r²SCAN single point (32 atoms, 36 k-points): 30 s on 4 vCPUs (Intel Xeon).", "Our DFT code, HSE06 single point with band energies (32 atoms, 16 k-points, bands at 1 k-point): 62 s on 16 vCPUs (AMD EPYC).", "Our DFT code, r²SCAN single point with band energies (32 atoms, 54 k-points, bands at 4 k-points): 25 s on 4 vCPUs (AMD EPYC).", "Our DFT code, r²SCAN DFPT Γ-point phonons, permittivity and Born charges with their ground state (32 atoms, 36 k-points, further k-points of its own for the field's response): 80 s on 16 vCPUs (AMD EPYC).", "pydefect, finite-size charge corrections, 29 runs: 2 to 9 s each on 4 vCPUs (AMD EPYC), summing to 97 s.", "Its runs, timed or not, include those on the perfect crystal, and the semilocal search for the defect's structures."]}}